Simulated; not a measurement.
{"property": "migration barrier of a dopant or an impurity", "host": "YF3", "host_structure": "orthorhombic", "guest": "Zn", "defect": "interstitial Zn", "charge": 0, "unpaired_electrons": 0, "choice_of_charge": "A rough first look in r²SCAN tried the charges +2 and 0. This one was taken as the lowest of those over part of the gap. It needn't be the stable one at a given Fermi level.", "definition": "The highest point of the lowest path that was found on which the guest can travel without end in at least one direction, counted from the defect's lowest form (a form is a relaxed local minimum), at a fixed charge and spin. As for diffusion in equilibrium, the path needn't pass through that form, though a guest that starts there has to get out of it first. The guest may take a host atom's site while that atom stays beside it (within 3.3 Å for the lowest form, unless the path has a lower one, and about 4.6 Å on the way, or 0.3 Å more in the larger cell). It leaves out the energy to form the defect, and any trapping at others.", "method": "Plane-wave PAW DFT in our DFT code, on the host's r²SCAN lattice, with the supercell fixed and all atoms free. Forms were relaxed from many starts and joined by climbing-image elastic bands, in r²SCAN at 420 eV, in 64 sites with one mean-value k-point. The search then went on from its low forms and hops in 256 sites with the Γ point. In all it took 197 relaxations and 177 bands in r²SCAN. r²SCAN's barrier is from single points on the deciding structures, at 520 eV with one mean-value k-point. HSE06's adds to each of those the change from r²SCAN to HSE06 in the 64-site cell, where both relaxed the forms and the bands. HSE06 had no search of its own. The barrier has no spin polarisation. Single points at 420 eV, with the searches' k-points, then tested the lowest form and the highest saddle against r²SCAN's triplet and, if that lay under 2.5 eV above, against a start with opposite spins. Warnings about magnetism can come from those. There is no zero-point, thermal, spin–orbit or added dispersion term.", "known_errors": "Against measured barriers of interstitials, r²SCAN missed 13 in covalent semiconductors, mostly silicon, by 0.11 eV on average (at worst 0.75 too low); 5 of H, Li and He in TiO₂, SnO₂ and In₂O₃ by 0.42 eV on average (at worst 1.15 too low); and 10 loosely measured ones, most in nitrides, by 0.43 eV on average (at worst 1.15 too low). HSE06 did about as well. None was of a halogen or in HfO₂, ZrO₂ or Al₂O₃, and a measured barrier can include trapping or be along a harder direction. The search can miss a lower form or path. A second one, with other random starts and twice the effort, moved 3 of 97 barriers by over 0.1 eV. VASP, on the same structures, came within 0.02 eV of 18 r²SCAN barriers of closed-shell defects in hosts with a gap, on average, and 0.11 at worst.", "migration_barrier_eV": {"r2SCAN": 0.47, "HSE06": 0.41}, "r2SCAN_barrier_is_for_travel": "along [0 1 0]", "directions": {"about": "These are r²SCAN's as relaxed, and those by extent count from form A. Directions and planes are in the conventional cell, and stand for their equivalents, which together may span more dimensions than one path does. All but the lowest had a lighter search, and so are upper bounds.", "r2SCAN_barriers_by_extent_of_travel_eV": {"along [0 1 0]": 0.47, "in all three dimensions": 0.94}}, "path": {"about": "Structures and energies here are r²SCAN's as relaxed, before the final single points, and energies count from form A. A letter stands for all of a form's copies by symmetry, and a hop may be taken either way. Up to five of the lowest forms are listed, with those on the path. Other atoms than those named may lie well off their sites.", "forms": {"A": {"r2SCAN_energy_eV": 0.0, "is": "Zn between the sites. Nearest to the guest are 5 F at 2.09 to 2.36 Å."}, "B": {"r2SCAN_energy_eV": 0.02, "is": "Zn between the sites. Nearest to the guest are 6 F at 2.16 to 2.64 Å and 1 Y at 2.65 Å."}, "C": {"r2SCAN_energy_eV": 0.31, "is": "Zn 1.0 Å from a site of F, with a displaced F atom 2.1 Å from it. Nearest to the guest are 3 F at 2.10 to 2.21 Å and 2 F at 2.61 Å."}, "D": {"r2SCAN_energy_eV": 0.34, "is": "Zn between the sites, with a displaced F atom 3.1 Å from it. Nearest to the guest are 4 F at 2.13 to 2.35 Å."}, "E": {"r2SCAN_energy_eV": 0.49, "is": "Zn between the sites, with a displaced F atom 2.2 Å from it. Nearest to the guest are 5 F at 2.02 to 2.43 Å."}}, "hops": [{"hop": 1, "between": ["B", "A"], "largest_moves": "F by 1.2 Å and Zn by 0.8 Å", "r2SCAN_energies_along_it_eV": [0.02, 0.11, 0.27, 0.08, 0.0]}, {"hop": 2, "between": ["B", "B"], "largest_moves": "Zn by 2.5 Å", "r2SCAN_energies_along_it_eV": [0.02, 0.11, 0.39, 0.47, 0.39, 0.11, 0.02], "is_the_highest": true}, {"hop": 3, "between": ["B", "A"], "largest_moves": "F by 1.0 Å and Zn by 0.6 Å", "r2SCAN_energies_along_it_eV": [0.02, 0.05, 0.07, 0.06, 0.0]}], "a_sequence_of_hops_that_repeats": [1, 2, 3], "at_the_highest_saddle": "Nearest to the guest are 1 F at 1.91 Å."}, "r2SCAN_as_relaxed_by_sites_in_the_supercell_eV": {"64": 0.6, "256": 0.47, "64, for the larger cell's form and saddle": 0.6}, "structures": {"about": "The cells are the host's r²SCAN ones. The atoms are those within 4.5 Å of the guest, in Å from it, as r²SCAN relaxed them. The saddle needn't lie beside the lowest form.", "space_group": "Pnma (62)", "conventional_cell_ang": [[6.374, 0.0, 0.0], [0.0, 6.862, 0.0], [0.0, 0.0, 4.377]], "supercell_ang": [[12.748, 0.0, -8.754], [-12.748, 0.0, -8.754], [0.0, 13.723, 8.754]], "lowest_form": ["Zn 0.00 0.00 0.00", "F -0.38 -2.06 0.09", "F -1.03 -0.50 -1.88", "F 0.31 1.87 -1.18", "F 2.00 -0.54 -1.01", "F -2.34 0.24 0.24", "Y -1.03 1.65 1.93", "F 1.06 0.67 2.46", "F -1.24 -0.56 2.48", "Y 2.25 1.73 -0.03", "Y 0.71 -1.80 2.30", "Y 0.78 -1.89 -2.46", "Y -2.54 -1.90 -0.66", "F 0.82 2.92 1.28", "F 0.93 0.30 -3.20", "Y -0.92 1.67 -2.97", "F -2.19 2.83 0.21", "F 2.83 -1.72 1.47", "F 1.99 -3.09 -0.91", "F -1.16 -3.08 -2.08", "F 4.07 0.34 0.19", "F -3.11 1.59 -2.17", "F -1.19 -3.12 2.42", "F 3.19 1.64 -2.13", "F -3.48 -1.88 1.44", "F -3.25 1.62 2.27", "F 0.94 -3.96 1.34", "Y 3.87 -1.81 -0.58", "F 3.29 1.69 2.23", "F 2.04 3.81 -0.88", "F -0.22 1.91 3.97", "Y -4.12 1.60 -0.09", "F 2.06 -0.81 3.87", "F -1.20 3.78 -2.08"], "highest_saddle": ["Zn 0.00 0.00 0.00", "F 1.29 0.00 -1.41", "F -2.07 -1.37 0.50", "F -2.07 1.37 0.50", "Y -1.00 0.00 2.37", "F 1.73 -1.37 1.38", "F 1.73 1.37 1.38", "F -0.61 -2.03 -1.89", "F -0.61 2.03 -1.89", "Y 2.93 0.00 0.08", "Y -0.36 0.00 -3.00", "F -0.60 2.20 2.43", "F -0.60 -2.20 2.43", "F -2.57 0.00 -2.14", "F 0.27 3.40 0.08", "F 0.27 -3.40 0.08", "F 2.63 -2.17 -0.88", "F 2.63 2.17 -0.88", "Y -3.71 0.00 -0.12", "F 1.46 -1.40 -3.29", "F 1.46 1.40 -3.29", "F 0.61 0.00 3.84", "F -3.12 0.00 2.39", "Y -1.95 3.40 -0.55", "Y -1.95 -3.40 -0.55", "Y 1.30 -3.41 2.14", "Y 1.30 3.41 2.14", "Y 1.26 -3.41 -2.23", "Y 1.26 3.41 -2.23", "F 3.80 0.00 -2.07"]}, "warnings_in_any_run_including_those_set_aside": {"cutoff_below_recommended": "The cutoff of 420 eV is below the recommended 500 eV.", "changed_orbitals": "An atom's p, d or f electrons moved to other orbitals or atoms between two SCF runs.", "neb_end_point": "The last end point has a residual force of 0.452 eV/Å, so the barrier from this end point is underestimated.", "lost_moment": "An atom or the cell lost its initial magnetic moment."}, "run_times": ["a first look at one charge, with several r²SCAN relaxations side by side, in our DFT code (65 atoms): 127 s on 16 vCPUs (AMD EPYC).", "a stretch of the search, which is many r²SCAN relaxations and elastic bands, in our DFT code, 4 runs (65 to 257 atoms): 3,844 to 6,402 s each on 16 vCPUs (AMD EPYC).", "r²SCAN single point, in our DFT code, 2 runs (65 atoms): 10 to 12 s each on 16 vCPUs (AMD EPYC).", "r²SCAN single point, at the higher cutoff and on the finer mesh, in our DFT code, 7 runs (257 atoms): 63 to 96 s each on 16 vCPUs (AMD EPYC).", "relaxations in r²SCAN and then in HSE06, in our DFT code, 2 runs (65 atoms): 48 to 57 s each on 16 vCPUs (AMD EPYC).", "elastic bands in r²SCAN and then in HSE06, with their ends' relaxations, in our DFT code, 5 runs (65 atoms): 237 to 289 s each on 16 vCPUs (AMD EPYC).", "HSE06 single point, in our DFT code (65 atoms): 42 s on 16 vCPUs (AMD EPYC).", "r²SCAN single points that test a closed shell against spin-polarised states, in our DFT code (257 atoms): 298 s on 16 vCPUs (AMD EPYC).", "r²SCAN and HSE06 single points that test a closed shell against spin-polarised states, in our DFT code, 2 runs (65 atoms): 106 to 135 s each on 16 vCPUs (AMD EPYC)."]}